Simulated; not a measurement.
{"formula": "VCr2Si", "space_group": "P4_2/mmc", "property": "Bader charges", "method": {"name": "r²SCAN, with Bader's analysis of the density", "program": "our DFT code", "known_error": "In our tests on over 100 crystals, our DFT code's and VASP's mean charges of an element differed by 0.01 e in the median, and by about 0.3 e at most, in perchlorates, where our DFT code's match a calculation with all the electrons."}, "notes": ["A Bader charge is not an oxidation state: in a salt it's usually smaller, and in an alloy it also counts how the atoms share the space.", "Our own script averages the atoms' charges, and gives any maximum of the density on a bond between two like atoms of a non-metal or metalloid to those atoms.", "Electrons between the atoms, as in an electride, count as an atom's unless the density has a maximum there.", "The remaining notes are on the crystal's structure and ground state.", "r²SCAN puts the magnetic metals Cr, Fe and Co too low in energy beside many of their compounds, so one that has been made can seem unstable, most of all where that element is among its competing phases."], "caution": "The crystal's structure or ground state is in some doubt; see the notes after the results.", "structure": {"cell": {"a": 4.551, "c": 4.529}, "sites": [["V", "2e", 0, 0, 0.25], ["Cr", "4k", 0.2524, 0.5, 0.5], ["Si", "2c", 0, 0.5, 0]], "relaxed_in": "r²SCAN", "starting_structure": "a calculated one from the Open Quantum Materials Database"}, "values": {"mean_charges_e": {"V": 0.68, "Cr": 0.21, "Si": -1.1}, "mean_basin_volumes_Å3": {"V": 9.9, "Cr": 11.0, "Si": 15.1}}, "ground_state": {"method": "r²SCAN", "program": "our DFT code", "energy_above_hull_meV_per_atom": 35, "magnetic_order": "antiferromagnetic", "kind_of_order_is_decided_in_this_method": false}, "notes_on_the_results": {"notes": ["The remaining notes are on the crystal's structure and ground state.", "The crystal lies 35 meV per atom above another structure of this formula, one built by analogy with a form of Mn₂VSi, in space group Fm-3m.", "The magnetic order is undecided, since the lowest states are too close to rank with confidence. DFT often gives a metal weak moments that the real one lacks, so this one's may not be real."]}, "run_times": {"this_property": ["Our DFT code, r²SCAN single point with Bader charges (8 atoms, 896 k-points, spin-polarised): 70 s on 16 vCPUs (AMD EPYC)."]}}